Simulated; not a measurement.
{"step": "SiH2F* → SiHF* + H*", "face": "Mo(110)", "about": "Part of a network of reactions for the thermal atomic layer deposition of Mo on itself. The slab was cut from the crystal at rev-vdW-DF2's lattice (a = 3.149 Å), and is 6.7 Å thick, with its lowest 50% of atoms held. In rev-vdW-DF2's tests of this slab with Cl, CO and an adatom, a finer k-mesh than the energies' moved an energy of adsorption by up to 0.03 eV (1.5%), a wider cell (where the site was the same) by 0.02 eV (0.8%), and more held layers by 0.02 eV (0.9%), where the percentages are of those energies' mean size. ", "method": "Plane-wave PAW DFT in our DFT code. rev-vdW-DF2 made the structures and vibrations, from starts that learned potentials proposed, and r²SCAN+rVV10, optB88-vdW and RPBE are single points on those structures. optB88-vdW is close kin to rev-vdW-DF2, so their agreement shows little, and RPBE has no dispersion, so it binds large fragments too weakly. A star marks what is adsorbed. Each fragment is alone in its cell on a clean face, where a film that grows is crowded and rough. Energies are electronic, with no zero-point energy unless they say so. The slab is Mo64, with its lowest 32 atoms held, in a cell of 1.12 nm² by 22.5 Å, with a dipole correction. Its k-mesh is 2×2 shifted for structures and 3×3 for energies, which are extrapolated from a Gaussian smearing of 0.2 eV. Each energy had a search for lower electronic states. rev-vdW-DF2's also tested for a magnet, and the other methods have spin only where it found one. Wavenumbers are with the slab held still, so by the reduced mass the stretch of a bond to one of its atoms is too low, by up to about half where that atom is much the lighter. Reactants and products are each at their lowest found, and apart, from runs that aren't among those timed here. Atoms count as bonded within 1.22 times the sum of their covalent radii plus 0.1 Å, and hollows of different stacking aren't told apart.", "search": "The learned potential PET-MAD began 18 scans and 40 guesses with the bonds half made, and refined the lowest, which it also tried at 24 other places. DFT tried 1 of the lowest paths, and a lower one may exist. Moves between sites and conformers are taken to be faster than the step. One calculator jumped between all these structures, which is the likely cause of any warning on its trajectory's energy.", "known_errors": ["Against 15 barriers of small molecules on Ru, Rh, Ir and NiAl, derived from measurements (three are those of functionals that match molecular beams, one of them RPBE), the mean absolute error was 0.41 eV (46% of the mean size) in rev-vdW-DF2, 0.50 (55%) in r²SCAN+rVV10, 0.35 (39%) in optB88-vdW and 0.16 (18%) in RPBE. On average rev-vdW-DF2 put the 7 from the gas 0.56 eV (77%) too low, the 5 splittings on the surface 0.29 eV (31%) too low and the 3 recombinations 0.28 eV (22%) too high. In rev-vdW-DF2, 29 differences between them of over 0.2 eV (0.87 on average) were 58% off, and 86% had the right sign. So rev-vdW-DF2 missed our pass mark (0.2 eV and 25%, with differences under 50% off and 85% right in sign). RPBE met it. Trends between faces are barely tested. No measured case had a halogen, a precursor or a large ligand, or was on Mo or a silicide.", "A random 162 steps were searched again on PET-MAD alone, about three times as hard and from another seed. In rev-vdW-DF2 its top was over 0.1 eV lower (about 14% of a typical barrier) in 24, and that much higher in 11. Only 10 of the lower ones were converged saddles that lead to the products, and those were at most 0.5 eV lower.", "As a test of the program alone, VASP made r²SCAN+rVV10 single points on the same structures for 1099 steps of smaller fragments without spin. Its barriers differed from our DFT code's by a mean 0.004 eV (0.6% of their mean size), and by at most 0.03."], "outcome": "The top is a saddle that was converged on DFT's forces, with a negative curvature along its mode. DFT relaxations from its two sides gave the structures before and after it. Those could stop at 0.05 eV/Å, so either may be a shelf and no true minimum.", "top_above_the_reactants_eV": {"rev-vdW-DF2": 0.14, "r²SCAN+rVV10": 0.14, "optB88-vdW": 0.14, "RPBE": 0.14, "range": "0.00 eV, 0% of their mean size (0.00 eV without RPBE)"}, "reaction_energy_eV": {"rev-vdW-DF2": -0.38, "r²SCAN+rVV10": -0.41, "optB88-vdW": -0.38, "RPBE": -0.37, "range": "0.04 eV, 10% of their mean size (0.03 eV without RPBE)", "signs": "agree"}, "rates": {"about": "By transition-state theory, at kT/h over the highest in free energy of the top and the two sides, with no tunnelling, diffusion or count of equivalent paths. Where two fragments meet, a constant is per site, and is to be multiplied by both coverages. The adsorbate's atoms vibrate harmonically on a rigid slab, with imaginary modes and those under 50 cm⁻¹ raised to that, which understates the entropy of what is loosely bound.", "°C": [200, 300, 400], "forward": {"rev-vdW-DF2_zero_point_change_to_the_top_eV": -0.03, "rev-vdW-DF2_prefactor_over_the_top_at_300_°C_per_s": "3.0e+12", "log10_rate_constant_per_s": {"rev-vdW-DF2": [11.3, 11.5, 11.7], "r²SCAN+rVV10": [11.3, 11.5, 11.7], "optB88-vdW": [11.3, 11.5, 11.7], "RPBE": [11.3, 11.6, 11.7], "range": [0.0, 0.1, 0.0], "range_without_RPBE": [0.0, 0.0, 0.0]}}, "backward": {"rev-vdW-DF2_zero_point_change_to_the_top_eV": -0.04, "rev-vdW-DF2_prefactor_over_the_top_at_300_°C_per_s": "3.5e+12", "log10_rate_constant_per_s": {"rev-vdW-DF2": [7.5, 8.4, 9.1], "r²SCAN+rVV10": [7.2, 8.2, 8.9], "optB88-vdW": [7.4, 8.4, 9.0], "RPBE": [7.6, 8.5, 9.1], "range": [0.4, 0.3, 0.2], "range_without_RPBE": [0.3, 0.2, 0.2]}}}, "in_rev-vdW-DF2": {"apart": {"SiH2F*": "Si to 3 Mo; H to 1 Mo (×2)", "SiHF*": "Si to 4 Mo; H to 1 Mo", "H*": "H to 3 Mo"}, "along_the_path": {"before": {"eV_against_the_top_on_the_structures_mesh": -0.11, "parting_Si2–H4_Å": 1.69, "bonded": "Si to 3 Mo; H to 1 Mo (×2)"}, "top": {"eV_against_the_top_on_the_structures_mesh": 0.0, "parting_Si2–H4_Å": 1.86, "bonded": "Si to 3 Mo; H to 1 Mo (×2)"}, "after": {"eV_against_the_top_on_the_structures_mesh": -0.32, "parting_Si2–H4_Å": 2.83, "bonded": "Si to 3 Mo; H to 1 Mo; H to 3 Mo"}}, "at_the_top": {"bonds_to_the_slab_Å": {"Si2–Mo(s)": [2.48, 2.51, 2.52], "H3–Mo(s)": [1.82], "H4–Mo(s)": [1.83]}, "own_bonds_Å": {"F1–Si2": 1.61, "Si2–H3": 1.83, "Si2–H4": 1.86}, "bader_charge_e": -0.63, "bader_charges_e": {"F1": -0.85, "Si2": 1.09, "H3": -0.43, "H4": -0.43}, "work_function_eV": {"clean": 4.84, "with_it": 5.12}, "d_band_centre_of_the_bonded_atoms_when_clean_eV": -0.21, "largest_move_of_a_slab_atom_Å": 0.14, "wavenumbers_cm-1": "373i 103 118 211 242 282 436 550 640 857 1526 1544", "structure_Å": "F1 0.00 0.00 3.44; Si2 -0.12 0.11 1.84; H3 -1.66 1.10 1.94; H4 0.06 -1.74 1.65; Mo(s) -0.70 -1.51 0.00; Mo(s) -1.66 1.12 0.12; Mo(s) 1.19 1.13 -0.01"}}, "run_times": ["a search for a fragment's poses with the learned potential PET-MAD (68 atoms): 89 s on 16 vCPUs (AMD EPYC).", "a search for a step's saddles with the learned potential PET-MAD (68 atoms): 480 s on 16 vCPUs (AMD EPYC).", "rev-vdW-DF2 search for a saddle and its ends in our DFT code, with the learned potential PET-MAD choosing the steps (68 atoms): 254 s on 16 vCPUs (AMD EPYC).", "rev-vdW-DF2 relaxation of a slab in our DFT code (64 atoms): 29 s on 16 vCPUs (AMD EPYC).", "rev-vdW-DF2 single point on a slab in our DFT code, with a search for lower electronic states, 3 runs (64 to 68 atoms): 19 to 242 s each on 16 vCPUs (AMD EPYC).", "r²SCAN+rVV10 single point on a slab in our DFT code, with a search for lower electronic states, 2 runs (64 to 68 atoms): 110 to 123 s each on 16 vCPUs (AMD EPYC).", "optB88-vdW single point on a slab in our DFT code, with a search for lower electronic states, 2 runs (64 to 68 atoms): 37 to 42 s each on 16 vCPUs (AMD EPYC).", "RPBE single point on a slab in our DFT code, with a search for lower electronic states, 2 runs (64 to 68 atoms): 32 s each on 16 vCPUs (AMD EPYC).", "rev-vdW-DF2 force constants of an adsorbate by finite differences in our DFT code (68 atoms): 256 s on 16 vCPUs (AMD EPYC)."]}